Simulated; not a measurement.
{"formula": "CuC10N2H8Br4", "space_group": "P-1", "property": "relaxed structure and formation energy", "method": {"name": "r²SCAN+rVV10", "program": "dft", "known_error": "On molecular and organic crystals with hydrogen in our tests, none with a Hubbard U, it put 14 formation energies 0.1 eV per atom below their measured enthalpies, and made volumes 5% too small, on average. Its competing phases and elements may have used any of our builds. Put on one zero, their energies agreed within 0.13 meV per atom in nine of ten, but about one magnetic run in fifty ended in another state."}, "notes": ["A learned potential took the relaxation's first steps, and DFT finished it. No distortion of lower symmetry was looked for, except any that an order of spins or orbitals brings, so the crystal may be unstable against one.", "The hull is built from a list of measured and predicted phases of these elements, in the same method. Most of those were relaxed by a learned potential and then loosely by DFT, which in a few left the potential's cell as it was.", "In our tests the cohesive energies of 22 transition metals missed by 0.4 eV per atom on average, and a compound carries its elements' errors in proportion.", "The formation energy leaves out zero-point energy, which matters with so much hydrogen.", "The cohesive energy is relative to free atoms, and not to free molecules.", "An organic compound can lie far above the hull and still keep, since its bonds change only over high barriers.", "A label such as H1 counts that element's sites, in the structure's order.", "The formation energy is relative to N₂ molecules, H₂ molecules, fcc Cu, graphite and solid Br₂.", "Our list of phases has no other structure of this formula, so none was compared.", "r²SCAN binds monovalent Cu in halides too weakly against divalent Cu and the metal, by 0.3 to 0.5 eV for each Cu atom in our tests against measurement. So it makes the real CuCl, CuBr and CuI unstable, and halides with less Cu too stable.", "Without a U, the gap in r²SCAN+rVV10 of a compound with moments on an open d shell can be several times too narrow.", "r²SCAN+rVV10 can choose the wrong magnetic order, or give one to a crystal that really has none."], "caution": "Some of these results are doubtful; see the notes after them.", "values": {"formation_energy_eV_per_atom": -0.04, "energy_above_hull_meV_per_atom": 298, "cohesive_energy_eV_per_atom": 4.66, "band_gap_eV": 1.23, "gap_is_direct": false, "least_direct_gap_eV": 1.88, "density_g_per_cm3": 2.65, "volume_Å3_per_atom": 13.51, "magnetic_order": "ferromagnetic", "kind_of_order_is_decided_in_this_method": false, "net_moment_μB_per_formula_unit": 1.0, "dimensions_of_bonding": 0, "is_polar": false, "nearest_neighbours_Å": {"H–C": 1.08, "N–C": 1.33, "C–Br": 1.89, "N–Cu": 1.96, "Cu–Br": 2.44}, "neighbours": {"N": "2 C at 1.33 and 1.34 Å (119° apart) and 1 Cu at 1.96 Å", "H1, H2, H3 and H4": "1 C at 1.08 to 1.09 Å", "Cu": "2 N at 1.96 Å (180° apart) and 2 Br at 2.44 Å [CuN₂Br₂ square; 2 more Br at 3.05 Å]", "C1, C3 and C5": "1 H at 1.08 Å and 2 C at 1.38 to 1.39 Å (C–C–C 117 to 120°)", "C2": "1 N at 1.33 Å, 1 C at 1.38 Å (N–C–C 123°) and 1 Br at 1.89 Å", "C4": "1 H at 1.09 Å, 1 N at 1.34 Å and 1 C at 1.38 Å (N–C–C 122°)", "Br1": "1 Cu at 2.44 Å", "Br2": "1 C at 1.89 Å"}, "lowest_mixture_of_other_formulas": [{"formula": "NH4Br", "space_group": "P-43m", "share_of_atoms": 0.48, "formation_energy_eV_per_atom": -0.6, "structure_is_from": "the Materials Project"}, {"formula": "C", "share_of_atoms": 0.4}, {"formula": "CuBr2", "space_group": "C2/m", "share_of_atoms": 0.12, "formation_energy_eV_per_atom": -0.422, "structure_is_from": "the Materials Project"}], "energy_above_that_mixture_meV_per_atom": 298}, "measured": ["Measured at 85 K: a = 6.066 Å, b = 7.370 Å, c = 8.639 Å, α = 100.94°, β = 95.16° and γ = 112.10° (Awwadi et al., Crystal Growth & Design, 2006; COD 4508749). The relaxed volume is 2.3% smaller. In the measured cell, the relaxed fractional coordinates put every atom but H within 0.06 Å of its measured place, and every H within 0.18 Å. A measured place of H is often rough, above all where it was found with X-rays, which hardly see H and put it too near the atom that it is bonded to.", "Measured: volume 13.83 Å³/atom (85 K, diffraction)."], "structure": {"cell": {"a": 6.03, "b": 7.276, "c": 8.58, "alpha": 100.53, "beta": 95.25, "gamma": 111.99}, "sites": [["N", "2i", 0.1028, 0.154, 0.8364], ["H", "2i", 0.1539, 0.7997, 0.5107], ["H", "2i", 0.2706, 0.4373, 0.5001], ["H", "2i", 0.4089, 0.5124, 0.2644], ["H", "2i", 0.4645, 0.2925, 0.9438], ["Cu", "1a", 0, 0, 0], ["C", "2i", 0.0131, 0.7734, 0.4115], ["C", "2i", 0.0647, 0.8704, 0.2867], ["C", "2i", 0.226, 0.358, 0.5957], ["C", "2i", 0.3341, 0.28, 0.8423], ["C", "2i", 0.4023, 0.3858, 0.7243], ["Br", "2i", 0.0773, 0.7191, 0.8464], ["Br", "2i", 0.3849, 0.0467, 0.2778]], "relaxed_in": "r²SCAN+rVV10", "before_relaxation": {"source": "a measured one from the Crystallography Open Database", "space_group": "P-1", "cell": {"a": 6.066, "b": 7.37, "c": 8.639, "alpha": 100.94, "beta": 95.16, "gamma": 112.1}, "sites": [["N", "2i", 0.1019, 0.1541, 0.8363], ["H", "2i", 0.1405, 0.7944, 0.4949], ["H", "2i", 0.2641, 0.4243, 0.515], ["H", "2i", 0.438, 0.5287, 0.2703], ["H", "2i", 0.4521, 0.2957, 0.9274], ["Cu", "1a", 0, 0, 0], ["C", "2i", 0.0165, 0.7733, 0.4095], ["C", "2i", 0.0646, 0.8691, 0.2856], ["C", "2i", 0.2218, 0.3551, 0.5972], ["C", "2i", 0.3318, 0.2786, 0.841], ["C", "2i", 0.3986, 0.3828, 0.7237], ["Br", "2i", 0.0738, 0.7245, 0.8458], ["Br", "2i", 0.3841, 0.0446, 0.2783]]}}, "notes_on_the_results": {"notes": ["Another state ties with parallel spins, which are shown by convention.", "The lowest orders that were compared lie within 1 meV per magnetic atom of each other, so in this method the crystal would order only below about 10 K, if at all, unless other pairs of spins couple more strongly.", "The strongest bonds, judged by their lengths, form separate CuC₁₀N₂H₈Br₄ groups, and the shortest contact between those is H–H at 2.34 Å. Between atoms other than H it is Br–Br at 3.42 Å.", "The magnetic order is undecided, since the lowest states are too close to rank with confidence.", "The band gap runs from the top of the valence bands at the zone-boundary point k = (0.5, 0, 0) in the majority spin to the bottom of the conduction bands at a point near k = (0.02, 0.25, −0.51) in the other. The least direct gap within one spin lies at the zone-boundary point k = (0, 0, 0.5). Here k is in the reciprocal axes of the conventional cell."]}, "run_times": {"relaxation_and_ground_state": ["The learned potential PET-MAD, first guess at the structure, which DFT may not use (25 atoms): 17 s on 4 vCPUs (Intel Xeon).", "r²SCAN+rVV10 single point, 16 runs: from 5 s (25 atoms, 24 k-points, light settings) to 19 s (25 atoms, 24 k-points, spin-polarised, light settings) on 16 vCPUs, summing to 2.2 min.", "r²SCAN+rVV10 relaxation, 4 runs (spin-polarised): from 10 s (25 atoms, 36 k-points, 2 steps) to 38 s (50 atoms, 60 k-points, 2 steps) on 16 vCPUs (AMD EPYC), summing to 1.8 min.", "r²SCAN+rVV10 single point with band energies, 2 runs (25 atoms, 120 k-points, spin-polarised): 23 s (bands at 52 k-points) and 80 s (bands at 112 k-points) on 16 vCPUs.", "Together these used 92 vCPU-minutes."]}}